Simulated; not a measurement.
{"title": "On fluorinated monoclinic ZrO₂(-111), with 18.0 F per nm², one Zr atom takes 2 OiPr in exchange for the surface's halide", "sort": "ligand exchange", "process": "A model of a step in thermal atomic layer etching. Materials and reagents are varied systematically, so this pair needn't be a known or workable etch.", "surface": "fluorinated monoclinic ZrO₂(-111), with 18.0 F per nm². The reacting atom is one of the top Zr atoms, chosen for its bonds to F. As prepared it has 5 F and 3 O as neighbours, of which 1 F is terminal. But the starting surface here is a rebuilt form that a search found, 0.85 eV below the prepared one in r²SCAN+rVV10, in which the Zr atom has already come out onto the surface, 6.4 Å from its site, and has 6 F as neighbours. An O and an F have also traded sites 8 Å from that atom, which gives 0.2 eV of that gain.", "notation": "Each energy is that of its equation's right side less the left, so it's negative where energy is released. What isn't in square brackets is a gas. OiPr is isopropoxide.", "series": [{"series": "On fluorides and fluorinated surfaces, a metal atom takes 2 OiPr in exchange for the surface's halide", "what_changes": "the surface", "here": "fluorinated monoclinic ZrO₂(-111), with 18.0 F per nm²"}, {"series": "On fluorinated monoclinic ZrO₂(-111), with 18.0 F per nm², one Zr atom takes 2 of an anionic ligand in exchange for the surface's halide", "what_changes": "the ligand", "here": "OiPr"}, {"series": "On fluorinated monoclinic ZrO₂(-111), with 18.0 F per nm², one Zr atom takes one OiPr after another", "what_changes": "their number", "here": 2}], "method": {"slab": "The slab was cut from the bulk crystal, with 3 trilayers, of which the lowest is held. Some of the top layer's O were each exchanged for two F, at places that were sought with the learned potential PET-MAD and ranked in r²SCAN+rVV10. That layer is an oxyfluoride, with about a quarter of the F below the surface. Its back has the same ending, which is held too. For this record DFT relaxed all but the 48 held atoms of the slab's 132 (Zr₃₆O₄₈F₄₈), in a periodic cell of 11.97 by 12.18 Å at 114° (1.33 nm²) that is 30 Å high.", "dft": "Plane-wave PAW DFT in our DFT code, with a cutoff of 570 eV (around which the plane waves fade out), the Γ point alone, Gaussian smearing of 0.02 eV and a dipole correction. Each gas is one molecule in a box, at the same cutoff. Structures were converged on r²SCAN+rVV10's own forces, to 0.03 eV/Å unless a doubt says otherwise, by our optimiser, in which a learned potential only chooses the next point. Each energy is then a single point with a search for lower electronic states, magnetic ones included. The values in HSE06-D3(BJ), rev-vdW-DF2, RPBE and ωB97M-V are such single points on r²SCAN+rVV10's structures, and not those methods' own minima or saddles. RPBE has no dispersion term, so can put a state that dispersion binds, as it does a large adsorbed molecule, far too high.", "search": "Each changed surface was searched with the potential PET-MAD-S 1.6, learned from r²SCAN without spin, with D3(BJ) added, in 432 to 768 relaxations from random starts, short hot dynamics, ligands placed anew and hops of anions. Only forms in which every ligand is whole and bonded to the reacting atom, and no other metal atom has moved by over 1.6 Å, were counted. Those counts include a deeper search, from new starts and with more moves of anions, for the starting surface, the surface with 1 OiPr on its Zr atom and 1 F fewer, the surface with 2 OiPr on its Zr atom and 2 F fewer and the surface without its Zr atom and 4 F. The prepared surface stays the start unless DFT puts another form over 0.1 eV lower. For the surface with 2 OiPr on its Zr atom and 2 F fewer, DFT also relaxed a form that was found from another start, or on the matching slab of Hf. A further search began from a form of the state before that DFT had relaxed. The vacancy was also searched without the limit on moves, which found nothing over 0.1 eV below the given form. More starts were then made from these states' forms and their relatives' (with other ligands, or more or fewer, on this slab or a like one), and most were first relaxed and ranked with a second learned potential. Such a start led DFT to the given form of [the starting surface], [the surface with 1 OiPr on its Zr atom and 1 F fewer], [the surface with 2 OiPr on its Zr atom and 2 F fewer] and [the surface without its Zr atom and 4 F]. This record's counts and times leave out that ranking, and the starts that weren't kept. Molecules' shapes and spins were searched with the learned potential OrbMol-v2. DFT relaxed the lowest one or few of each, and its own lowest is given. A lower form may exist."}, "known_errors": ["This sort missed our check against the temperatures at which chlorosilanes and TiCl₄ begin to etch fluoride powders, which tests only an order. Over 17 cases, the energy of an atom's whole removal from one flat face in r²SCAN+rVV10 put 28 of 38 like pairs (74%) in the measured order, where the mark was 75% and chance gives 50%. Those cases rest on seven slabs, and no other ligand or sort of surface was tested.", "A search with twice the effort and another seed led DFT to a form of one of the changed surfaces over 0.1 eV lower in 11 of 46 repeated cases (by up to 1.33 eV). Those repeats were made without any deeper search. On halides, slabs with 1.5 to 2.1 times the atoms changed 12 cases' energies by 0.076 eV on average (2.1% of their mean size), and by at most 0.22. VASP, on the same structures and where it found the same total moments, changed 26 cases' energies by 0.035 eV on average (1.3% of their mean size), and by at most 0.18. A finer k-mesh changed 24 cases' energies by 0.007 eV on average (0.2% of their mean size), and by at most 0.08.", "With two or more ligands on the atom, one search alone can miss a far lower form. ", "Molecules and crystals passed our check of the changes between like cases, against measured or tabulated enthalpies, which include the vibrations that these energies lack. r²SCAN+rVV10's mean errors, with their shares of the enthalpies' mean size, were 0.17 eV (5%) for 19 sublimations of halides, 0.10 eV (9%) for 13 gaseous dimers and adducts, 0.31 eV (33%) for 9 gas reactions that each exchange two to four F for Cl (half of it from InF₃ alone) and 0.33 eV (35%) for 4 reactions that form gaseous acetylacetonates. In the first two groups its values mostly lie above the enthalpies. On r²SCAN+rVV10's structures the four shares were 4, 8, 50 and 52% in HSE06-D3(BJ); 11, 10, 39 and 46% in rev-vdW-DF2; 43, 42, 41 and 53% in RPBE; 4, 5, 35 and 24% in ωB97M-V.", "Energies are electronic ones, extrapolated to no smearing, with no zero-point, thermal or entropy terms and no spin–orbit coupling. They hold for this slab and coverage, and the slab's size wasn't varied for this case.", "These are differences between minima. No barrier was calculated, nor any decomposition of the ligands, and each gas is the one written molecule, though some would condense or form larger ones."], "doubts": ["Some of these results are doubtful; see the notes after them."], "values": [{"quantity": "energy to take up the last ligand from its acid", "definition": "[the surface with 1 OiPr on its Zr atom and 1 F fewer] + iPrOH → [the surface with 2 OiPr on its Zr atom and 2 F fewer] + HF", "eV": {"r²SCAN+rVV10": -0.13, "HSE06-D3(BJ)": -0.24, "rev-vdW-DF2": -0.13, "ωB97M-V": -0.22}}, {"quantity": "energy for the atom to leave with its ligands", "definition": "[the surface with 2 OiPr on its Zr atom and 2 F fewer] → [the surface without its Zr atom and 4 F] + ZrF₂(OiPr)₂", "eV": {"r²SCAN+rVV10": 3.73, "HSE06-D3(BJ)": 3.5, "rev-vdW-DF2": 2.84, "ωB97M-V": 3.94}}, {"quantity": "energy for the atom to leave as its plain halide", "definition": "[the starting surface] → [the surface without its Zr atom and 4 F] + ZrF₄", "eV": {"r²SCAN+rVV10": 2.66, "HSE06-D3(BJ)": 2.46, "rev-vdW-DF2": 2.09, "RPBE": 0.89, "ωB97M-V": 2.71}, "agreement": "The 4 methods with dispersion agree on the sign, and span 0.62 eV, or 23% of r²SCAN+rVV10's value. RPBE, without dispersion, has the same sign as r²SCAN+rVV10."}, {"quantity": "energy of the whole removal from this site", "definition": "[the starting surface] + 2 iPrOH → [the surface without its Zr atom and 4 F] + ZrF₂(OiPr)₂ + 2 HF", "eV": {"r²SCAN+rVV10": 3.44, "HSE06-D3(BJ)": 3.11, "rev-vdW-DF2": 2.81, "RPBE": 1.83, "ωB97M-V": 3.42}, "agreement": "The 4 methods with dispersion agree on the sign, and span 0.63 eV, or 18% of r²SCAN+rVV10's value. RPBE, without dispersion, has the same sign as r²SCAN+rVV10."}], "notes": ["With 1 OiPr, 1 of the surface's own O has changed site. That state's energy includes this, on which the methods can differ much.", "With 1 OiPr, the Zr atom has moved 6.6 Å from its place in the rebuilt surface.", "With 2 OiPr, 1 of the surface's own O has changed site. That state's energy includes this, on which the methods can differ much.", "With 2 OiPr, the Zr atom has moved 6.6 Å from its place in the rebuilt surface."], "states": {"about": "All of these are r²SCAN+rVV10's, unless a key names another method. An atom's number is its place in the cell, and a bonded neighbour is any atom within about 1.3 times the sum of the covalent radii. A slab's gap and edges are those of the whole thin slab at its k-points, surface states and underside included, so they aren't the material's own. Where a molecule has no bound empty level, its LUMO is a state of its box. The dipole is the whole cell's, and is positive where its positive end is on top. Numbers differ from state to state. Positions are those of the reacting atom, its ligands and their bonded neighbours, or of the atoms around a vacancy, with the vacuum along +z.", "each": [{"state": "the starting surface", "formula": "Zr₃₆O₄₈F₄₈", "other_starts_relaxed_by_dft_lie_higher_by_eV": [0.19, 0.33, 0.33, 0.37, 0.37, 0.43, 0.43, 0.85], "bonded_neighbours_Å": {"Zr112": "F128 1.89, F131 1.89, F95 1.90, F124 2.22, F130 2.22, F127 2.24"}, "bonds_that_tie_it_to_the_surface_Å": {"Zr112": [2.22, 2.22, 2.24]}, "bader_charges_e": {"Zr112": 2.82}, "gap_eV": {"r²SCAN+rVV10": 4.6, "HSE06-D3(BJ)": 5.74}, "band_edges_from_the_vacuum_eV": {"r²SCAN+rVV10": {"highest_filled": -9.79, "lowest_empty": -5.18}, "HSE06-D3(BJ)": {"highest_filled": -10.65, "lowest_empty": -4.91}}, "dipole_e_Å": -0.2, "positions_Å": "F95 0.27 -3.77 18.82; Zr112 -0.48 -2.16 18.16; F124 -1.20 -0.70 16.65; F127 0.88 -2.41 16.40; F128 -1.99 -1.82 19.26; F130 -1.85 -3.40 16.92; F131 0.73 -0.84 18.77"}, {"state": "the surface with 1 OiPr on its Zr atom and 1 F fewer", "formula": "Zr₃₆C₃H₇O₄₉F₄₇", "other_starts_relaxed_by_dft_lie_higher_by_eV": [0.33, 0.34, 0.45, 0.5, 0.56, 0.95, 1.11, 1.11, 1.12], "bonded_neighbours_Å": {"Zr111": "F124 1.89, F131 2.03, F127 2.04, F120 2.12, O132 2.04, O108 2.32"}, "bonds_that_tie_it_to_the_surface_Å": {"Zr111": [2.03, 2.04, 2.12, 2.32]}, "ligands'_bonds_to_metal_atoms_Å": ["OiPr: O132–Zr103 2.22, O132–Zr111 2.04"], "rise_from_its_starting_place_Å": -0.85, "bader_charges_e": {"Zr111": 2.78, "O132": -1.21, "sum over the ligands": -0.56}, "gap_eV": {"r²SCAN+rVV10": 4.55, "HSE06-D3(BJ)": 5.64}, "dipole_e_Å": 0.6}, {"state": "the surface with 2 OiPr on its Zr atom and 2 F fewer", "formula": "Zr₃₆C₆H₁₄O₅₀F₄₆", "other_starts_relaxed_by_dft_lie_higher_by_eV": [0.41, 0.73, 0.8, 0.82, 1.04, 1.34, 1.4, 1.5, 1.55, 1.57], "bonded_neighbours_Å": {"Zr111": "F130 1.90, F126 2.05, F120 2.18, O131 2.03, O142 2.05, O108 2.31"}, "bonds_that_tie_it_to_the_surface_Å": {"Zr111": [2.05, 2.18, 2.31]}, "ligands'_bonds_to_metal_atoms_Å": ["OiPr: O131–Zr111 2.03, O131–Zr113 2.23", "OiPr: O142–Zr103 2.21, O142–Zr111 2.05"], "rise_from_its_starting_place_Å": -0.85, "bader_charges_e": {"Zr111": 2.74, "O131": -1.2, "O142": -1.21, "sum over the ligands": -1.14}, "gap_eV": {"r²SCAN+rVV10": 4.39, "HSE06-D3(BJ)": 5.48}, "band_edges_from_the_vacuum_eV": {"r²SCAN+rVV10": {"highest_filled": -8.02, "lowest_empty": -3.63}, "HSE06-D3(BJ)": {"highest_filled": -8.85, "lowest_empty": -3.37}}, "dipole_e_Å": 0.92, "positions_Å": "Zr103 -7.40 3.44 14.69; O108 -6.23 1.53 15.05; Zr111 -5.81 1.71 17.31; Zr113 -7.65 -0.23 15.04; F120 -4.33 3.03 16.40; F126 -4.28 0.65 16.44; F130 -5.45 1.72 19.18; O131 -7.22 0.25 17.18; C132 -7.63 -0.85 18.08; C133 -6.43 -1.42 18.80; C134 -8.71 -0.34 19.00; H135 -8.05 -1.63 17.43; H136 -6.75 -2.27 19.40; H137 -6.00 -0.68 19.49; H138 -5.67 -1.77 18.11; H139 -8.29 0.39 19.70; H140 -9.11 -1.17 19.58; H141 -9.52 0.12 18.44; O142 -6.99 3.33 16.87; C143 -7.51 4.26 17.91; C144 -8.51 3.50 18.75; C145 -6.35 4.84 18.68; H146 -8.02 5.04 17.35; H147 -8.02 2.72 19.34; H148 -8.99 4.20 19.45; H149 -9.29 3.06 18.13; H150 -5.63 5.31 18.02; H151 -6.74 5.63 19.34; H152 -5.86 4.09 19.31"}, {"state": "iPrOH", "formula": "C₃H₈O", "bonded_neighbours_Å": {"H1": "O2 0.96"}, "bader_charges_e": {"H1": 0.55, "O2": -1.11}}, {"state": "HF", "formula": "HF", "bonded_neighbours_Å": {"H1": "F2 0.92"}, "bader_charges_e": {"H1": 0.72, "F2": -0.72}}, {"state": "the surface without its Zr atom and 4 F", "formula": "Zr₃₅O₄₈F₄₄", "other_starts_relaxed_by_dft_lie_higher_by_eV": [0.06, 0.09, 0.1, 0.12, 0.15, 1.17, 1.21, 1.3, 1.33, 1.37], "bonded_neighbours_Å": {"F123": "Zr105 1.89", "F126": "Zr111 1.89", "F121": "Zr102 1.89", "Zr105": "F123 1.89, F99 2.23, O92 2.12, O109 2.15, O89 2.19, O86 2.23, O79 2.25", "F124": "Zr106 1.90", "Zr112": "F127 1.88, F117 2.12, F100 2.24, F114 2.41, O85 2.06, O109 2.15, O89 2.16", "Zr106": "F124 1.90, F119 2.19, O88 2.11, O108 2.13, O85 2.16, O91 2.25, O80 2.30"}, "gap_eV": {"r²SCAN+rVV10": 4.55, "HSE06-D3(BJ)": 5.69}, "dipole_e_Å": 0.01, "positions_Å": "Zr105 8.45 9.46 14.56; Zr106 14.61 13.20 14.60; Zr112 11.37 10.92 15.24; F121 5.50 10.90 16.69; F123 8.24 9.57 16.44; F124 14.81 12.93 16.47; F126 4.81 7.33 17.01"}, {"state": "ZrF₂(OiPr)₂", "formula": "ZrC₆H₁₄O₂F₂", "bonded_neighbours_Å": {"Zr1": "O4 1.91, O15 1.91, F2 1.92, F3 1.92"}, "bader_charges_e": {"Zr1": 2.67, "F2": -0.72, "F3": -0.72, "O4": -1.24, "O15": -1.24}, "homo_lumo_gap_eV": {"r²SCAN+rVV10": 6.48, "HSE06-D3(BJ)": 7.17}, "positions_Å": "Zr1 8.65 8.08 7.57; F2 8.07 6.43 6.78; F3 8.16 9.57 6.45; O4 7.83 8.29 9.28; C5 7.44 8.47 10.63; C6 7.64 9.92 11.02; C7 8.23 7.52 11.52; H8 6.37 8.22 10.69; H9 7.09 10.58 10.34; H10 8.70 10.18 10.97; H11 7.29 10.10 12.04; H12 9.29 7.76 11.46; H13 8.08 6.49 11.20; H14 7.90 7.61 12.55; O15 10.56 8.05 7.74; C16 11.92 8.10 8.11; C17 12.04 8.02 9.62; C18 12.55 9.36 7.55; H19 12.41 7.22 7.67; H20 11.57 7.11 10.00; H21 11.55 8.88 10.08; H22 13.09 8.01 9.93; H23 12.08 10.24 7.98; H24 12.42 9.40 6.46; H25 13.62 9.39 7.77"}, {"state": "ZrF₄", "formula": "ZrF₄", "bonded_neighbours_Å": {"Zr1": "F5 1.90, F3 1.90, F2 1.90, F4 1.90"}, "bader_charges_e": {"Zr1": 2.75, "F5": -0.69}}]}, "notes_on_the_results": {"doubts": ["In the surface with 1 OiPr on its Zr atom and 1 F fewer, 3 atoms that lay over 6 Å from the site have moved by over 0.9 Å, so its energy includes a wider rearrangement, and may depend on the cell.", "In the surface with 2 OiPr on its Zr atom and 2 F fewer, 3 atoms that lay over 6 Å from the site have moved by over 0.9 Å, so its energy includes a wider rearrangement, and may depend on the cell."]}, "run_times": ["r²SCAN+rVV10 relaxation in our DFT code, with the learned potential PET-MAD choosing the steps, 51 runs (127 to 152 atoms): 41 to 539 s each on 16 vCPUs (AMD EPYC, AMD EPYC 9755, Intel Xeon).", "r²SCAN+rVV10 single point in our DFT code, with a search for lower electronic states, 51 runs (127 to 152 atoms): 79 to 363 s each on 16 vCPUs (AMD EPYC, AMD EPYC 9755, Intel Xeon, Intel Xeon 6975P-C, Intel Xeon Platinum 8259CL, Intel Xeon Platinum 8488C).", "search for low forms with the learned potential PET-MAD and D3(BJ), 12 runs (127 to 152 atoms): 1,006 to 5,855 s each on 16 vCPUs (AMD EPYC, Intel Xeon).", "search for low forms with the learned potential PET-MAD and D3(BJ), 2 runs (132 atoms): 2,909 to 4,368 s each on 32 vCPUs (AMD EPYC, Intel Xeon).", "rev-vdW-DF2 single point in our DFT code, with a search for lower electronic states, 5 runs (127 to 152 atoms): 92 to 168 s each on 16 vCPUs (AMD EPYC 9755).", "RPBE single point in our DFT code, with a search for lower electronic states, 5 runs (127 to 152 atoms): 79 to 108 s each on 16 vCPUs (AMD EPYC 9755).", "HSE06-D3(BJ) single point in our DFT code, with a search for lower electronic states, 5 runs (127 to 152 atoms): 18 to 26 s each on one H100.", "ωB97M-V single point in our DFT code, with a search for lower electronic states, 5 runs (127 to 152 atoms): 46 to 83 s each on one H100.", "search for a molecule's low forms with the learned potential OrbMol-v2, 4 runs (2 to 25 atoms): 13 to 81 s each on 8 vCPUs (AMD EPYC, Intel Xeon).", "r²SCAN+rVV10 relaxation of a molecule in our DFT code, with the learned potential OrbMol-v2 choosing the steps, 4 runs (2 to 25 atoms): 12 to 63 s each on 16 vCPUs (AMD EPYC).", "r²SCAN+rVV10 single point of a molecule in our DFT code, with a search for lower electronic states, 3 runs (2 to 12 atoms): 32 to 44 s each on 8 vCPUs (AMD EPYC).", "rev-vdW-DF2 single point of a molecule in our DFT code, with a search for lower electronic states, 3 runs (2 to 12 atoms): 18 to 24 s each on 8 vCPUs (AMD EPYC).", "RPBE single point of a molecule in our DFT code, with a search for lower electronic states, 3 runs (2 to 12 atoms): 9 to 14 s each on 8 vCPUs (AMD EPYC).", "HSE06-D3(BJ) single point of a molecule in our DFT code, with a search for lower electronic states, 2 runs (2 to 12 atoms): 19 to 32 s each on 8 vCPUs (AMD EPYC).", "a run of our DFT code that needed more memory (12 atoms): 41 s on 8 vCPUs (AMD EPYC).", "ωB97M-V single point of a molecule in our DFT code, with a search for lower electronic states, 2 runs (5 to 12 atoms): 14 to 16 s each on one H200.", "ωB97M-V single point of a molecule in our DFT code, with a search for lower electronic states (2 atoms): 66 s on 8 vCPUs (AMD EPYC).", "r²SCAN+rVV10 single point of a molecule in our DFT code, with a search for lower electronic states (25 atoms): 55 s on 16 vCPUs (AMD EPYC).", "rev-vdW-DF2 single point of a molecule in our DFT code, with a search for lower electronic states (25 atoms): 47 s on 16 vCPUs (Intel Xeon).", "RPBE single point of a molecule in our DFT code, with a search for lower electronic states (25 atoms): 33 s on 16 vCPUs (AMD EPYC).", "HSE06-D3(BJ) single point of a molecule in our DFT code, with a search for lower electronic states (25 atoms): 91 s on 16 vCPUs (AMD EPYC).", "ωB97M-V single point of a molecule in our DFT code, with a search for lower electronic states (25 atoms): 281 s on 16 vCPUs (Intel Xeon).", "HSE06-D3(BJ) single point of a molecule in our DFT code, with a search for lower electronic states (5 atoms): 12 s on one H200."]}